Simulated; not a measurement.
{"formula": "Mn3Ge", "space_group": "P6_3/mmc", "property": "surface energy and work function", "of": {"face": "(0 0 0 1)", "termination": "Mn3Ge, with Mn3Ge at 2.21 Å beneath it as cut"}, "method": {"name": "r²SCAN on a slab", "program": "dft", "known_error": "In our r²SCAN tests on four faces of Fe and Ni, work functions were 0.25 to 1.0 eV too low, and Fe's mean surface energy matched measurement; other magnets' are untested."}, "notes": ["The slab was started in the crystal's magnetic order, and no other was tried at the face.", "The surface stress is rough: in our test on one face of a metal, it went from 0.8 to 1.9 N/m with the mesh and the thickness.", "The moments are sizes, for each element's outermost atoms, however deep those lie. Each is within a sphere whose radius is about 0.4 of its atom's shortest bond, so a change in that bond at the face changes the value by that alone.", "The cut breaks 24.2 Mn–Ge (2.66 to 2.76 Å) and 24.2 Mn–Mn (2.66 to 2.75 Å) bonds per nm², for the two new faces together.", "The slab is bare and stoichiometric. A learned potential (PET-OMat) chose its cut and starting positions, from which r²SCAN relaxed it. A reconstruction may have been missed, and no other thickness was tried.", "The remaining notes are on the crystal's structure and ground state.", "A real form can lie above another if it is made at high pressure or temperature. DFT can also misrank two forms, as r²SCAN puts rutile above anatase, and hcp Co above bcc.", "r²SCAN can give a metal moments that are too large, or that the real one lacks, and can choose the wrong order.", "r²SCAN's large moments on Mn made several metals' volumes over 5% too large in our tests."], "caution": "The crystal's structure or ground state is in some doubt; see the notes after the results.", "structure": {"cell": {"a": 5.35, "c": 4.41}, "sites": [["Mn", "6h", 0.8339, 0.6678, 0.25], ["Ge", "2c", "1/3", "2/3", 0.25]], "relaxed_in": "r²SCAN", "starting_structure": "a calculated one from the Materials Project", "slab": {"atoms": 24, "thickness_A": 13.2, "surface_cell": {"a": 5.32, "b": 5.37, "gamma": 119.7}}}, "values": {"surface_energy_J_per_m2": 1.26, "work_function_eV": 4.2, "tensile_surface_stress_averaged_over_directions_N_per_m": 0.5, "outer_atoms_move_out_from_slab_middle_A": {"Mn": 0.04, "Ge": 0.16}, "moment_within_spheres_of_topmost_atoms_μB": {"Mn": 3.78}, "their_moment_within_spheres_in_the_crystal_μB": {"Mn": {"least": 3.18, "greatest": 3.67}}}, "ground_state": {"method": "r²SCAN", "program": "dft", "energy_above_hull_meV_per_atom": 31, "magnetic_order": "ferrimagnetic"}, "notes_on_the_results": {"notes": ["The remaining notes are on the crystal's structure and ground state.", "Another structure of this formula, one from the Materials Project in space group Pm-3m, lies 15 meV per atom below the crystal.", "A non-collinear magnetic order, of which none was calculated, is likely to be lower.", "In its magnetic order, a distortion strains the crystal by up to 0.6% and shifts atoms by up to 0.06 Å, which is averaged out in the structure that is given."]}, "run_times": {"this_property": ["The learned potential PET-OMat, first guess at the structure, which DFT may not use (8 atoms): 11 s on 4 vCPUs (AMD EPYC).", "The learned potential PET-OMat, screening and relaxations of candidate slabs, 3 runs (at most 96 atoms): from 22 s (1 face) to 95 s (12 faces) on 16 vCPUs (AMD EPYC), summing to 2.7 min.", "r²SCAN relaxation in a fixed cell, 3 runs (spin-polarised, cell with vacuum): from 2.9 min (24 atoms, 63 k-points, 4 steps) to 11 min (32 atoms, 42 k-points, 6 steps) on 16 vCPUs (AMD EPYC), summing to 18 min.", "r²SCAN single point, 6 runs (spin-polarised): from 57 s (8 atoms, 1,815 k-points) to 6.9 min (32 atoms, 88 k-points, cell with vacuum) on 16 vCPUs, summing to 22 min.", "Together these used 12 vCPU-hours.", "These runs were for 3 cuts of its faces together."]}}